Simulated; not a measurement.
{"formula": "Y2ZrCo2", "space_group": "Immm", "property": "a calculation that gave no result", "of": {"calculation": "magnetocrystalline anisotropy", "settings": {"functional": "r2SCAN", "self-consistent": false}}, "method": {"name": "magnetocrystalline anisotropy, for the crystal as relaxed in r²SCAN", "program": "dft"}, "notes": ["The remaining notes are on the crystal's structure and ground state.", "r²SCAN puts the magnetic metals Cr, Fe and Co too low in energy beside many of their compounds, so one that has been made can seem unstable, most of all where that element is among its competing phases.", "r²SCAN can give a metal moments that are too large, or that the real one lacks, and can choose the wrong order."], "caution": "The crystal's structure or ground state is in some doubt; see the notes after the results.", "structure": {"cell": {"a": 3.765, "b": 5.783, "c": 9.509}, "sites": [["Y", "4i", 0, 0, 0.3005], ["Zr", "2b", 0, 0.5, 0.5], ["Co", "4g", 0, 0.3031, 0]], "relaxed_in": "r²SCAN", "starting_structure": "a calculated one from the Alexandria database"}, "ground_state": {"method": "r²SCAN", "program": "dft", "energy_above_hull_meV_per_atom": 101, "magnetic_order": "antiferromagnetic"}, "notes_on_the_results": {"notes": ["The anisotropy is not settled, since the spins' response to spin–orbit coupling could not be solved.", "The remaining notes are on the crystal's structure and ground state.", "In its magnetic order, a distortion strains the crystal by up to 0.3% and shifts atoms by up to 0.02 Å, which is averaged out in the structure that is given."]}, "run_times": {"this_calculation": ["r²SCAN single point with force-theorem magnetic anisotropy, stopped by an error (10 atoms, 240 k-points, spin-polarised): 1.8 min on 16 vCPUs (AMD EPYC)."]}}